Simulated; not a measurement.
{"formula": "Co2FeAl", "space_group": "Fm-3m", "property": "dilute substitutional solute", "of": {"solute": "Mn"}, "method": {"name": "r²SCAN supercell, relaxed in a fixed cell and corrected for its strain", "program": "dft", "known_error": "In pure non-magnetic metals, plain r²SCAN missed 22 measured heats of solution by 0.13 eV on average and up to 0.5, 32 changes of volume by 0.6 Å³ and up to 3.8, with transition metals' the worst, and 18 bindings with a vacancy by 0.07 eV and up to 0.2, and all three heats at saturation were 0.3 to 0.7 eV too high; no compound was checked; no magnet was checked in this functional."}, "notes": ["One atom of Mn took the place of one of Fe or Al or Co in a ferromagnetic supercell of 64 atoms that repeats every 9.8 Å, and the atoms were relaxed in the fixed cell. Each of three unlike sites was calculated.", "No site between the atoms was calculated. Each relaxation kept its starting symmetry, so a lower form with less would have been missed. Zero-point motion and the entropy of vibrations are left out.", "The remaining notes are on the crystal's structure and ground state.", "r²SCAN can give a metal moments that are too large, or that the real one lacks, and can choose the wrong order."], "structure": {"cell": {"a": 5.659}, "sites": [["Co", "8c", 0.25, 0.25, 0.25], ["Fe", "4a", 0, 0, 0], ["Al", "4b", 0.5, 0.5, 0.5]], "relaxed_in": "r²SCAN", "starting_structure": "a calculated one from the Materials Project"}, "values": {"replaces": "Fe", "heat_of_solution_from_its_element_eV": -0.48, "chemical_potential_of_the_replaced_atom_for_that_heat_from_its_element_eV": -0.5, "heat_of_solution_at_saturation_eV": -0.1, "change_of_volume_Å3_per_solute_atom": 0.1, "solute_moment_μB": 3.1}, "ground_state": {"method": "r²SCAN", "program": "dft", "energy_above_hull_meV_per_atom": 0, "magnetic_order": "ferromagnetic"}, "notes_on_the_results": {"notes": ["Its heat of solution on Fe is −0.48 eV, counted from antiferromagnetic δ-Mn (space group Im-3m, lower in r²SCAN than its usual form), so dissolving it gives off heat. That is for the growth of the host that favours the solute most, with a chemical potential, counted from the element at 0 K, of −0.50 eV for Fe, in equilibrium with elemental Co and solid CoAl from the Materials Project. It would be −0.33 eV on Al and 0.31 eV on Co, in the growth that favours each. So those differences aren't site preferences. In a growth in which the host is poorest in Fe, the Mn prefers the site of Fe to that of Al by 0.19 eV. In a growth in which the host is poorest in Al, the Mn prefers the site of Fe to that of Al by 0.10 eV. In a growth in which the host is poorest in Co, the Mn prefers the site of Fe to that of Al by 0.19 eV. At saturation the heat on Fe is −0.10 eV, with chemical potentials, counted from the elements at 0 K, of −0.30 eV for Mn and −0.42 eV for Fe, in equilibrium with solid CoAl from the Materials Project, solid Mn₂Co from our own calculations and solid MnCo₂ from our own calculations. That heat depends on how stable solid Mn₂Co and solid MnCo₂ really are, for which only a predicted structure was used. With little or no cost even then, it may dissolve far beyond the dilute limit, or form a compound that isn't listed.", "Relaxing moves the nearest atoms: 8 Co by 0.02 Å outwards on average; 6 Al by 0.02 Å inwards on average. By the cell's stress and the host's bulk modulus, each atom of Mn would hardly change the crystal's volume, by 0.1 Å³. The Mn has a moment of 3.11 μB, along the host's. It changes the crystal's net moment by −0.78 μB."]}, "run_times": {"this_property": ["Choice of a supercell: 3 s on 16 vCPUs (Intel Xeon).", "r²SCAN single point, 3 runs (4 atoms, 3,456 k-points, spin-polarised): 8 to 10 s each on 4 vCPUs, summing to 27 s.", "r²SCAN single point, 9 runs (64 atoms, spin-polarised): from 25 s (3×3×3 k-mesh) to 2.8 min (6×6×6 k-mesh) on 16 vCPUs (AMD EPYC), summing to 9.2 min.", "r²SCAN relaxation in a fixed cell, 6 runs (64 atoms, 3×3×3 k-mesh, spin-polarised): from 25 s (2 steps) to 99 s (5 steps) on 16 vCPUs (AMD EPYC), summing to 5.7 min.", "Together these used 4.0 vCPU-hours.", "Its runs, timed or not, include those on the perfect crystal, but not any shared ones behind its elements' energies and its competing phases."]}}